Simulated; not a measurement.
{"formula": "V9W4", "space_group": "R-3m", "property": "orbital make-up of the electronic states", "method": {"name": "r²SCAN, with Löwdin's projections of the states", "program": "our DFT code", "known_error": "In our tests on 61 crystals, our DFT code and VASP agreed within 0.05 eV on a centre and 1 point on a share nine times in ten, but another choice of orbitals often changes a share by 10 to 60% of itself, and typically moves a centre by 0.1 eV, or by 0.3 for an early metal's d and 0.7 for a metal's p."}, "notes": ["Our DFT code projects the states on free atoms' orbitals, made orthogonal by Löwdin's method, and our own script averages over energy, so counts and shares are approximate.", "A shell's centre is the mean energy of the middle 80% of its filled states, over all its element's atoms, and its marks are the means around their 10% and 90% points. Its count includes its share of the bonds, so a formally empty shell has one too.", "Energies are from the Fermi level, and states are counted down to −17 eV. A shell may have gaps between its marks, so its centre is a mean and needn't be a level. Weight in a distant band can pull a mark far out, and the centre too.", "Densities of states are of both spins, and are converged to about 5%, except beside narrow peaks and in dips. Those at the Fermi level are averaged over about 0.1 eV, so beside a steep edge they take in its tail.", "The rest of the states lies in shells that aren't named, such as most elements' outer s, or in no orbital, as between the atoms. Most metals' empty p shells aren't projected on, so their neighbours' counts and shares take in part of that weight.", "These states are calculated without spin–orbit coupling, which would split W 5d.", "The remaining notes are on the crystal's structure and ground state.", "r²SCAN can give a metal moments that are too large, or that the real one lacks, and can choose the wrong order."], "structure": {"cell": {"a": 4.888, "c": 26.647}, "sites": [["V", "3a", 0, 0, 0], ["V", "6c", 0, 0, 0.457], ["V", "18h", 0.1652, 0.8348, 0.743], ["W", "6c", 0, 0, 0.1676], ["W", "6c", 0, 0, 0.3519]], "relaxed_in": "r²SCAN", "starting_structure": "a calculated one from the Open Quantum Materials Database"}, "values": {"filled_shells": {"V 3d": {"electrons_per_atom": 4.0, "centre_eV": -1.73, "lower_mark_eV": -3.7, "upper_mark_eV": -0.5}, "W 5d": {"electrons_per_atom": 5.0, "centre_eV": -2.26, "lower_mark_eV": -3.9, "upper_mark_eV": -0.9}}, "states_at_the_fermi_level_per_eV_per_atom": 0.57, "mean_states_per_eV_per_atom_in_ranges_from_the_fermi_level": {"−1.5 to 0 eV": 1.3, "−0.3 to 0 eV": 0.59, "0 to 0.3 eV": 0.58, "0 to 1.5 eV": 0.99}, "shares_at_the_fermi_level_percent": {"V 3d": 70, "W 5d": 21, "the rest": 10}, "states_at_the_fermi_level_per_eV_per_atom_of_its_element": {"V 3d": 0.57, "W 5d": 0.38}}, "ground_state": {"method": "r²SCAN", "program": "our DFT code", "energy_above_hull_meV_per_atom": 38, "magnetic_order": "antiferromagnetic"}, "notes_on_the_results": {"notes": ["Within 1.5 eV of the Fermi level the density of states, per eV and atom and averaged over about 0.1 eV, is highest (2.01) at −1.25 eV. It stays above half of that from −2.43 to −0.48 eV, which reaches beyond those 1.5 eV. Within 1.5 eV of the Fermi level it is lowest (0.54) at +0.10 eV."]}, "run_times": {"this_property": ["Our DFT code, r²SCAN single point with density of states (26 atoms, 320 k-points, 1,568-point k-mesh for the density of states, spin-polarised): 5.8 min on 16 vCPUs (AMD EPYC)."]}}